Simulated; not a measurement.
{"formula": "NaP", "space_group": "P2_12_12_1", "property": "point defect", "of": {"defect": "Si on P's site", "site": ["P", "4a", 0.1543, 0.1798, 0.1166]}, "method": {"name": "HSE06 supercell at one k-point, with the atoms held where r²SCAN left them after a search in PBEsol, and corrected for its size", "program": "VASP 6.6.1, with our DFT code for the band gap and the permittivities, and pydefect 0.10.1 for the correction"}, "notes": ["Only the nearest neighbours are listed, so longer bonds may be left out.", "The remaining notes are on the crystal's structure and ground state.", "The gap in r²SCAN is typically 20 to 30% too narrow, by our tests."], "caution": "Some of these results are doubtful; see the notes after them.", "structure": {"cell": {"a": 5.605, "b": 6.02, "c": 10.084}, "sites": [["Na", "4a", 0.1149, 0.1125, 0.4185], ["Na", "4a", 0.1557, 0.3349, 0.7843], ["P", "4a", 0.1121, 0.5566, 0.5338], ["P", "4a", 0.1543, 0.1798, 0.1166]], "relaxed_in": "r²SCAN", "starting_structure": "a measured one from the Crystallography Open Database"}, "values": {"host_band_gap_eV": 1.55, "stable_charges": [1, 0, -1], "transition_levels": [{"charges": "+1/0", "above_valence_band_eV": 0.25, "below_conduction_band_eV": 1.3}, {"charges": "0/-1", "above_valence_band_eV": 0.64, "below_conduction_band_eV": 0.91}]}, "ground_state": {"method": "r²SCAN", "program": "our DFT code", "energy_above_hull_meV_per_atom": 0, "magnetic_order": "none"}, "notes_on_the_results": {"notes": ["Charges from +1 to −1 were calculated, in a supercell of 64 atoms whose images lie 11.7 Å apart. There, at one mean-value k-point, away from Γ, VASP relaxed ten defect structures with PBEsol, and then, with r²SCAN, the best at each charge that the defect held. A relaxation stops, often at its first step in the second functional, once it is predicted to gain under 4 meV more in the first or 8 meV in the second, and that gain is counted. One that runs out of steps may have up to 50 meV left. The size correction (after Kumagai and Oba) uses a static permittivity of 10.4 to 14.3 by axis. Of two sites it is on the one that is lowest at a charge of −1, by 0.10 eV in PBEsol. Its other charges were started only there, and on another site its levels may differ.", "VASP then ran HSE06 on four of the defect's structures and on the perfect cell, with the atoms held. Those are the states that were stable in r²SCAN or might become so, and the hybrid hasn't tested any other charge. The valence-band top is the perfect cell's highest level, moved by r²SCAN's step from its k-point to the true top, and the gap of 1.6 eV is HSE06's by our DFT code.", "As the Fermi level rises through the gap, the defect's charge goes from +1 to 0, then −1. (+1/0) lies 0.25 eV above the valence-band top and 1.30 eV below the conduction-band bottom. (0/−1) lies 0.64 eV above the valence-band top and 0.91 eV below the conduction-band bottom.", "Counting from the valence-band top, the study from r²SCAN's energies, in the same gap, has (+1/0) at 0.16 eV; (0/−1) at 0.67 eV.", "At a charge of −1, it has 2 P at 2.31 Å, where P had 2 P at 2.22 to 2.25 Å. At a charge of 0, with one unpaired electron and 52% of the atoms' spin on one Si, it has 2 P at 2.29 Å, where P had 2 P at 2.22 to 2.25 Å. At a charge of +1, it has 3 P at 2.24 to 2.55 Å, where P had 2 P at 2.22 to 2.25 Å, and lies 0.9 Å off the site.", "Another form of this crystal is 4 meV per atom lower, so this one may be unstable to a distortion that this supercell can't hold."], "on_the_method": {"known_error": "Only two deep acceptors' levels were checked, which were 0.06 and 0.13 eV deeper than measured."}}, "run_times": {"this_property": ["Our DFT code, r²SCAN single point (16 atoms, 36 k-points): 12 s on 4 vCPUs (AMD EPYC).", "Our DFT code, HSE06 single point (16 atoms, 75 k-points): 2.2 min on 16 vCPUs (AMD EPYC).", "Our DFT code, r²SCAN single point with band energies (16 atoms, 75 k-points, bands at 4 k-points): 16 s on 4 vCPUs (AMD EPYC).", "Our DFT code, r²SCAN DFPT Γ-point phonons, permittivity and Born charges with their ground state (16 atoms, 64 k-points, further k-points of its own for the field's response): 80 s on 16 vCPUs (AMD EPYC).", "pydefect, finite-size charge corrections, 18 runs: 2 to 5 s each on 4 vCPUs (AMD EPYC), summing to 50 s.", "Its runs, timed or not, include those on the perfect crystal, and the semilocal search for the defect's structures."]}}